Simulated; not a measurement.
{"formula": "CaZn2N2", "space_group": "P-3m1", "property": "an insulator's quasiparticle gap, with spin–orbit coupling", "method": {"name": "G₀W₀ with spin–orbit coupling, starting from the crystal as relaxed in r²SCAN", "program": "dft", "run_in": "G₀W₀ with spin–orbit coupling", "as_run": ["G₀W₀ from r²SCAN, by the DFT code, on the structure that r²SCAN relaxed in the DFT code, with the screening's full dependence on frequency and without phonons. Each band edge is then moved as spin–orbit coupling moves it in r²SCAN. G₀W₀'s gap includes the effect of the self-energy's off-diagonal terms."], "by_quantity": ["band gap, least direct gap: G₀W₀ from r²SCAN, plus r²SCAN's shift by spin–orbit coupling"], "in_general": "One step of many-body perturbation theory corrects the band edges, usually r²SCAN's. With elements beyond Ni, each then moves as spin–orbit coupling moves it in r²SCAN. Excitons and phonons are left out. On 23 heavy-atom crystals it missed measured gaps by 0.2 eV on average and 0.9 at worst, mostly too wide. Beyond those, CsF's was 0.8 too narrow. Those tests extrapolated the basis, where this calculation takes the DFT code's correction for it, and their errors needn't hold where compact d or f levels form a band edge. None of these tests had the self-energy's off-diagonal terms. The DFT code calculates the quasiparticle levels, and r²SCAN's with and without the coupling. Our own scripts extrapolate the first in k-points, apply the DFT code's correction for the incomplete basis and the effect of its off-diagonal terms, interpolate them onto the crystal's denser bands, and add the coupling's effect.", "caveats": ["No parameter was fitted to measurement, but r²SCAN is G₀W₀'s usual start here because it came nearest to measured gaps in tests, which may have included this crystal."]}, "caution": "Some of these results are doubtful; see the notes after them.", "structure": {"cell": {"a": 3.44, "c": 5.977}, "sites": [["Ca", "1a", 0, 0, 0], ["Zn", "2d", "1/3", "2/3", 0.3617], ["N", "2d", "1/3", "2/3", 0.7387]], "relaxed_in": "r²SCAN", "starting_structure": "a calculated one from the Materials Project"}, "values": {"band_gap_by_G₀W₀_plus_r²SCAN's_shift_by_spin–orbit_coupling_in_eV": 2.04, "least_direct_gap_by_G₀W₀_plus_r²SCAN's_shift_by_spin–orbit_coupling_in_eV": 2.04, "excess_of_the_least_direct_gap_over_the_band_gap_by_G₀W₀_plus_r²SCAN's_shift_by_spin–orbit_coupling_in_eV": 0}, "notes_on_the_results": {"notes": ["G₀W₀ from r²SCAN, by the DFT code, on the structure that r²SCAN relaxed in the DFT code, with the screening's full dependence on frequency and without phonons. Each band edge is then moved as spin–orbit coupling moves it in r²SCAN. G₀W₀'s gap includes the effect of the self-energy's off-diagonal terms.", "Band gap in G₀W₀, with spin–orbit coupling: 2.04 eV, direct, at Γ. Without the coupling the band gap is 2.04 eV. The steps and the error that follow are of that gap.", "In r²SCAN, G₀W₀'s two edge states lie 1.13 eV apart. With bare exact exchange in place of r²SCAN's exchange and correlation they would lie 8.5 eV apart, so screening and the bands' mixing together take back 6.5 eV. The quasiparticles' weights Z are 0.76 at the top and 0.80 at the bottom.", "Convergence: 288 k-points, with the screening and the empty bands cut off at 100 eV, give an unconverged 1.74 eV between the two states that form the edges once the basis is corrected, but before the bands mix. Extrapolating the mesh, from 144 and 288 points, changes that by +0.02 eV. The DFT code's own correction for the incomplete basis, taken from two further runs on that finer mesh, one without it and one with it and with the program's own choice of bands and screening cutoff, changes it by +0.34 eV. The self-energy's off-diagonal terms, which let the bands mix, are from one more run on that mesh, and change the gap by −0.06 eV. The numerical error is about ±0.25 eV, mostly from the basis. That error's share from the basis isn't measured for this crystal, but is taken as 40% of the correction, and at least 0.25 eV. That of the mixing isn't estimated, and is left out.", "Where r²SCAN mixes Zn's filled 3d levels into the valence top, the off-diagonal terms can undo part of that and raise the top, though no second code has checked by how much. The weights Z, the gaps between the same states and any remark on the bands' order are for the states before they mix. The compact d levels of Zn converge very slowly with the basis in GW, so where they form a band edge, the gap rests on the DFT code's correction for that basis, and may be off by a few tenths of an eV. But its accuracy isn't established for Zn, where the error may be larger.", "The self-energy's off-diagonal terms, which G₀W₀ usually leaves out, are included here. They change its band gap by −0.06 eV, and that figure may be off by an amount that isn't measured for this crystal."], "on_the_method": {"caveats": ["Where r²SCAN mixes Zn's filled 3d levels into the valence top, the off-diagonal terms can undo part of that and raise the top, though no second code has checked by how much. The weights Z, the gaps between the same states and any remark on the bands' order are for the states before they mix. The compact d levels of Zn converge very slowly with the basis in GW, so where they form a band edge, the gap rests on the DFT code's correction for that basis, and may be off by a few tenths of an eV. But its accuracy isn't established for Zn, where the error may be larger.", "The self-energy's off-diagonal terms, which G₀W₀ usually leaves out, are included here. They change its band gap by −0.06 eV, and that figure may be off by an amount that isn't measured for this crystal.", "The numerical error is about ±0.25 eV, mostly from the basis. That error's share from the basis isn't measured for this crystal, but is taken as 40% of the correction, and at least 0.25 eV. That of the mixing isn't estimated, and is left out."], "uncertainty_of_the_calculation": {"band gap": "0.25 eV"}}}, "run_times": {"this_calculation": ["G₀W₀@r²SCAN quasiparticle energies with their ground state (5 atoms, 144 k-points, 161 bands, 100 eV screening cutoff): 8 s on 4 vCPUs (AMD EPYC).", "G₀W₀@r²SCAN quasiparticle energies with their ground state (5 atoms, 288 k-points, 161 bands, 100 eV screening cutoff): 9 s on 16 vCPUs (AMD EPYC).", "G₀W₀@r²SCAN quasiparticle energies without the basis correction, with their ground state (5 atoms, 288 k-points, 161 bands, 100 eV screening cutoff): 3.7 min on 4 vCPUs (Intel Xeon).", "G₀W₀@r²SCAN quasiparticle energies with the basis correction, with their ground state (5 atoms, 288 k-points, 115 bands, 100 eV screening cutoff): 4.4 min on 4 vCPUs (Intel Xeon).", "G₀W₀@r²SCAN quasiparticle energies with the basis correction and off-diagonal terms, with their ground state (5 atoms, 288 k-points, 115 bands, 100 eV screening cutoff): 64 s on 4 vCPUs (Intel Xeon).", "r²SCAN single point with band energies (5 atoms, 196 k-points, bands at 51 k-points): 3 s on 4 vCPUs (AMD EPYC).", "r²SCAN+SOC single point with band energies (5 atoms, 196 k-points, with a search for the band edges over many further k-points): 4 s on 16 vCPUs (AMD EPYC).", "Together these used 41 vCPU-minutes."]}}